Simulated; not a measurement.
{"formula": "K2Cu3Ge5O14", "space_group": "P-1", "property": "relaxed structure and formation energy", "method": {"name": "r²SCAN", "program": "dft", "known_error": "On oxides and halides in our tests, it missed measured formation enthalpies by 0.07 eV per atom and volumes by 1% on average. Its competing phases and elements may have used any of our builds. Put on one zero, their energies agreed within 0.13 meV per atom in nine of ten, but about one magnetic run in fifty ended in another state."}, "notes": ["A learned potential took the relaxation's first steps, and DFT finished it. No distortion of lower symmetry was looked for, except any that an order of spins or orbitals brings, so the crystal may be unstable against one.", "The hull is built from a list of measured and predicted phases of these elements, in the same method. Most of those were relaxed by a learned potential and then loosely by DFT, which in a few left the potential's cell as it was.", "In our tests the cohesive energies of 22 transition metals missed by 0.4 eV per atom on average, and a compound carries its elements' errors in proportion.", "A label such as Cu1 counts that element's sites, in the structure's order.", "The formation energy is relative to bcc K, fcc Cu, diamond Ge and O₂ molecules.", "Our list of phases has no other structure of this formula, so none was compared.", "Its gap is called direct or indirect in the zone of the magnetic cell, which is twice as large as the crystal's primitive cell and folds its bands.", "r²SCAN can choose the wrong magnetic order, or give one to a crystal that really has none."], "caution": "Some of these results are doubtful; see the notes after them.", "values": {"formation_energy_eV_per_atom": -1.602, "energy_above_hull_meV_per_atom": 27, "cohesive_energy_eV_per_atom": 4.62, "band_gap_eV": 1.63, "gap_is_direct": true, "least_direct_gap_eV": 1.63, "density_g_per_cm3": 4.36, "volume_Å3_per_atom": 13.58, "magnetic_order": "antiferromagnetic", "kind_of_order_is_decided_in_this_method": true, "net_moment_μB_per_formula_unit": 0.0, "dimensions_of_bonding": 3, "is_polar": false, "nearest_neighbours_Å": {"Ge–O": 1.74, "Cu–O": 1.91, "K–O": 2.71}, "neighbours": {"K": "9 O at 2.71 to 3.45 Å [2 more O at 3.63 to 3.74 Å]", "Cu1": "6 O (2 at 1.92, 2 at 1.98 and 2 at 2.50 Å)", "Cu2": "5 O (4 at 1.91 to 1.96 and 1 at 2.34 Å) [distorted CuO₅ square pyramid]", "Ge1": "6 O (2 at 1.85, 2 at 1.93 and 2 at 1.96 Å) [GeO₆ octahedron]", "Ge2 and Ge3": "4 O at 1.74 to 1.79 Å [GeO₄ tetrahedron, angles 101 to 121°]", "O1 and O5": "1 Ge at 1.74 to 1.85 Å, 2 Cu at 1.91 to 1.98 Å and 1 K at 2.92 to 3.10 Å", "O2": "2 Ge at 1.78 and 1.79 Å (126° apart) and 1 K at 3.04 Å", "O3": "2 Ge at 1.74 and 1.96 Å (120° apart), 1 Cu at 2.50 Å and 2 K at 3.00 and 3.45 Å", "O4": "2 Ge at 1.77 Å (138° apart) and 2 K at 2.71 and 3.06 Å", "O6": "1 Ge at 1.74 Å, 2 Cu at 1.91 and 1.96 Å and 1 K at 3.43 Å", "O7": "2 Ge at 1.74 and 1.93 Å (123° apart), 1 Cu at 2.34 Å and 1 K at 2.82 Å"}, "shortest_distances_of_other_pairs_Å": {"Cu–Cu": 2.76, "Cu–Ge": 3.0, "Ge–Ge": 3.19, "K–Ge": 3.49, "K–K": 3.52, "K–Cu": 3.76}, "lowest_mixture_of_other_formulas": [{"formula": "K4Ge9O20", "space_group": "I4_1/a", "share_of_atoms": 0.688, "formation_energy_eV_per_atom": -1.923, "structure_is_from": "the Materials Project"}, {"formula": "CuO", "space_group": "C2/c", "share_of_atoms": 0.25, "formation_energy_eV_per_atom": -0.771, "structure_is_from": "the Materials Project"}, {"formula": "GeO2", "space_group": "P4_2/mnm", "share_of_atoms": 0.062, "formation_energy_eV_per_atom": -1.818, "structure_is_from": "the Materials Project"}], "energy_above_that_mixture_meV_per_atom": 27}, "structure": {"cell": {"a": 6.236, "b": 7.182, "c": 7.867, "alpha": 81.12, "beta": 71.03, "gamma": 79.64}, "sites": [["K", "2i", 0.2718, 0.5161, 0.8418], ["Cu", "1a", 0, 0, 0], ["Cu", "2i", 0.3417, 0.0282, 0.6735], ["Ge", "1d", 0.5, 0, 0], ["Ge", "2i", 0.174, 0.7289, 0.3027], ["Ge", "2i", 0.2105, 0.2622, 0.3141], ["O", "2i", 0.055, 0.1855, 0.7819], ["O", "2i", 0.0797, 0.7189, 0.5433], ["O", "2i", 0.2291, 0.1739, 0.1154], ["O", "2i", 0.2698, 0.4972, 0.2338], ["O", "2i", 0.3167, 0.8946, 0.9076], ["O", "2i", 0.3974, 0.1576, 0.4352], ["O", "2i", 0.4282, 0.8272, 0.2182]], "relaxed_in": "r²SCAN", "before_relaxation": {"source": "a calculated one from the Materials Project", "space_group": "P-1", "cell": {"a": 6.354, "b": 7.282, "c": 7.976, "alpha": 80.93, "beta": 70.9, "gamma": 79.37}, "sites": [["K", "2i", 0.2775, 0.514, 0.8392], ["Cu", "1a", 0, 0, 0], ["Cu", "2i", 0.3442, 0.0281, 0.6707], ["Ge", "1d", 0.5, 0, 0], ["Ge", "2i", 0.1717, 0.7305, 0.3041], ["Ge", "2i", 0.2105, 0.2622, 0.3146], ["O", "2i", 0.0556, 0.1828, 0.7814], ["O", "2i", 0.079, 0.7237, 0.5445], ["O", "2i", 0.2318, 0.1771, 0.1147], ["O", "2i", 0.2672, 0.4981, 0.2367], ["O", "2i", 0.3157, 0.8981, 0.9064], ["O", "2i", 0.3996, 0.1619, 0.4348], ["O", "2i", 0.4257, 0.8261, 0.2188]]}}, "notes_on_the_results": {"notes": ["Through its 6 O, Cu1 shares edges with 2 Cu and 2 Ge, and corners with 4 Ge. Through its 5 O, Cu2 shares edges with 2 Cu and 1 Ge, and corners with 4 Ge. Through its 6 O, Ge1 shares edges with 4 Cu, and corners with 4 Ge (Ge–O–Ge 120 to 123°). Through their 4 O, Ge2 and Ge3 each share corners with 3 Cu and 3 Ge (Ge–O–Ge 120 to 138°). That count leaves out K.", "The relaxed crystal is itself among the listed phases, one from the Materials Project, and the Materials Project or the COD lists a sample in its space group.", "Without a U, the gap in r²SCAN of a compound with moments on an open d shell can be several times too narrow."]}, "run_times": {"relaxation_and_ground_state": ["The learned potential PET-MAD, first guess at the structure, which DFT may not use (24 atoms): 15 s on 4 vCPUs (Intel Xeon).", "r²SCAN single point, 25 runs (spin-polarised): from 9 s (24 atoms, 36 k-points, light settings) to 53 s (48 atoms, 72 k-points) on 16 vCPUs (AMD EPYC), summing to 7.9 min.", "r²SCAN single point (24 atoms, 36 k-points, light settings): 16 s on 4 vCPUs (AMD EPYC).", "r²SCAN relaxation, 2 runs (spin-polarised): 28 s (48 atoms, 18 k-points, 5 steps) and 31 s (24 atoms, 36 k-points, 6 steps) on 16 vCPUs (AMD EPYC).", "r²SCAN single point with band energies, 2 runs (48 atoms, 72 k-points, spin-polarised): 88 s (bands at 30 k-points) and 2.2 min (bands at 82 k-points) on 16 vCPUs (AMD EPYC).", "Together these used 3.4 vCPU-hours."]}}